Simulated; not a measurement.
{"formula": "Mg9Si5", "space_group": "R-3", "property": "refractive index and optical absorption", "method": {"name": "r²SCAN by independent particles, moved to HSE06's gap, without excitons, local fields, phonons or spin–orbit coupling", "program": "dft", "known_error": "In our tests on 54 crystals with direct gaps over 1.2 eV, it missed the refractive index measured below the gap by 3% on average, while Abbe numbers were about a quarter too high, and absorption near the edge was often only half the measured."}, "notes": ["Coordinates of k are in the reciprocal axes of the conventional cell."], "caution": "The crystal's structure or ground state is in some doubt; see the notes after the results.", "values": {"refractive_index_at_long_wavelengths": 4.95, "electronic_permittivity": 24.5, "refractive_index_at_589_nm": 5.7, "refractive_index_at_589_nm_by_polarisation": {"across c": 5.29, "along c": 6.45}, "birefringence_at_long_wavelengths": 0.067, "birefringence_at_589_nm": 1.155, "abbe_number": null, "onset_of_direct_absorption_at_1_per_μm_eV": 0.85, "onset_above_band_gap_eV": 0.43, "onset_of_direct_absorption_at_10_per_μm_eV": 1.21, "direct_absorption_at_589_nm_per_μm": 61, "efficiency_of_an_ideal_solar_cell_0.5_μm_thick_by_direct_absorption_percent": 8.3}, "structure": {"cell": {"a": 12.355, "c": 12.43}, "sites": [["Mg", "18f", 0.073, 0.2344, 0.0822], ["Mg", "18f", 0.0764, 0.2272, 0.7514], ["Mg", "18f", 0.0757, 0.2338, 0.416], ["Si", "6c", 0, 0, 0.1478], ["Si", "6c", 0, 0, 0.3492], ["Si", "18f", 0.0011, 0.337, 0.2499]], "relaxed_in": "r²SCAN", "starting_structure": "a guess, made by putting other elements into another crystal's structure, and relaxing or resizing it with learned potentials"}, "ground_state": {"method": "r²SCAN", "program": "dft", "energy_above_hull_meV_per_atom": 69, "magnetic_order": "none"}, "notes_on_the_results": {"notes": ["Every transition is moved up by 0.10 eV, which makes the least direct gap 0.66 eV, as in HSE06. The band gap in HSE06 is 0.42 eV, and without phonons nothing is absorbed between the two.", "The transition across r²SCAN's least direct gap, at the zone-boundary point k = (0.5, 0.5, 0), is weak: its Kane energy 2|p|²/m is 0.33 eV, as a mean over polarisations (0.50 across c and 0.00 along c). The first transition at that point whose mean Kane energy is 1 eV or more lies 0.76 eV higher.", "Some polarisation reaches 1 per μm at 0.83 eV, and at 0.93 eV all of them do, a spread of 0.09 eV. By axis, it is first reached at 0.83 eV across c and 0.93 eV along c.", "Up to 8 eV, the mean ε₂, smoothed by 0.1 eV, has a peak of 40 at 2.5 eV.", "Light of 589 nm lies above the direct gap, so the index there is the real part of a complex one, which we haven't tested and which can change fast with the wavelength. The mean index doesn't rise from 656 nm to 486, where it is 5.83 and 4.79, so it has no Abbe number.", "Sunlight (AM1.5G) offers 66.8 mA/cm² above the band gap of 0.42 eV, of which a film 500 nm thick on a mirror, with no reflection at its front, absorbs 54.6 by direct transitions. With only the radiative loss of a perfect absorber with that gap, a film's efficiency would be 8.3%.", "The onsets share the error of HSE06's gap. In our tests on 27 semiconductors to which it gave under 1 eV, HSE06 missed the measured gap by 0.2 eV on average.", "The remaining notes are on the crystal's structure and ground state.", "In r²SCAN, a gap as narrow as this crystal's is often half the real one, or less."]}, "run_times": {"this_property": ["HSE06 single point with band energies (28 atoms, 54 k-points, bands at 3 k-points): 32 s on 32 vCPUs (AMD EPYC).", "r²SCAN single point with independent-particle optics (28 atoms, 81 k-points, 216 bands, k·p interpolation between the k-points): 61 s on 16 vCPUs (Intel Xeon).", "r²SCAN single point with independent-particle optics (28 atoms, 81 k-points, 1 k-point for the optics, 39 empty bands): 9 s on 16 vCPUs (AMD EPYC).", "Together these used 36 vCPU-minutes."]}}